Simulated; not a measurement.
{"formula": "BaCr2As2", "space_group": "I4/mmm", "property": "magnetic ordering temperature, exchange couplings and magnons", "method": {"name": "r²SCAN linear response, with a classical Monte Carlo", "program": "The DFT code and UppASD 6.0.2"}, "notes": ["The spins are turned slightly, with all the electrons free to relax, and the energy is mapped on E = −Σ J e·e over pairs of unit vectors, so a positive J favours parallel spins.", "The Curie–Weiss temperature is much rougher than an ordering temperature, and can have the wrong sign where couplings compete.", "A coupling's neighbours are the number of such pairs that an atom of its first site has, on average.", "The remaining notes are on the crystal's structure and ground state.", "r²SCAN can give a metal moments that are too large, or that the real one lacks, and can choose the wrong order.", "r²SCAN's large moments on Cr made several metals' volumes over 5% too large in our tests."], "caution": "Some of these results are doubtful; see the notes after them.", "values": {"neel_temperature_K": 591, "mean_field_temperature_K": 921, "curie_weiss_temperature_K": 546, "model_keeps_the_order": true, "magnon_bandwidth_meV": 364, "fastest_magnon_speed_km_per_s": 28, "slowest_magnon_speed_km_per_s": 22, "mean_spins_with_what_they_induce_μB": {"Cr": 3.3}, "chief_couplings": [{"pair": "Cr–Cr", "distance_Å": 2.95, "neighbours": 4, "spins": "opposed", "J_meV": 7.5}, {"pair": "Cr–Cr", "distance_Å": 4.18, "neighbours": 4, "spins": "parallel", "J_meV": 68.5}, {"pair": "Cr–Cr", "distance_Å": 5.91, "neighbours": 4, "spins": "parallel", "J_meV": -16.6}, {"pair": "Cr–Cr", "distance_Å": 6.6, "neighbours": 8, "spins": "opposed", "J_meV": -6.0}, {"pair": "Cr–Cr", "distance_Å": 7.12, "neighbours": 8, "spins": "opposed", "J_meV": -1.9}, {"pair": "Cr–Cr", "distance_Å": 8.35, "neighbours": 4, "spins": "parallel", "J_meV": -7.5}]}, "structure": {"cell": {"a": 4.176, "c": 12.955}, "sites": [["Ba", "2a", 0, 0, 0], ["Cr", "4d", 0, 0.5, 0.25], ["As", "4e", 0, 0, 0.3596]], "relaxed_in": "r²SCAN", "starting_structure": "a calculated one from the Materials Project"}, "measured": ["The measured magnetic order is antiferromagnetic, in a G-type pattern, at 2 K, by neutron diffraction, on a powder (Filsinger et al., arXiv:1701.03127, 2017).", "The measured Néel temperature is 580 K, by neutron diffraction, on a powder (Filsinger et al., arXiv:1701.03127, 2017).", "A real order can be non-collinear, or repeat over a longer distance than any of the few arrangements that are calculated."], "ground_state": {"method": "r²SCAN", "program": "dft", "energy_above_hull_meV_per_atom": 0, "magnetic_order": "antiferromagnetic"}, "notes_on_the_results": {"notes": ["With all its spins parallel, the crystal lies 134 meV per spin above this order in r²SCAN, which is far more than in the model. So its spins don't follow the model, and none of these values can be relied on.", "In this calculation it is a metal.", "All of one atom's couplings add up to: Cr +238 meV. In such a sum each counts as positive where it favours this order. The model fades them out between 12 and 24 Å, and each sum is of the faded ones, though the chief couplings are given whole. In the model, parallel spins lie 48 meV per spin above this order, with the structure held.", "In the model this order is stable against every small turn, so no spiral, canting or other order lies lower.", "Couplings that oppose this order cancel 44% of those that favour it. The Monte Carlo's figure is sensitive to errors in that share.", "The magnons are from linear spin-wave theory without anisotropy. The higher magnons would be broadened by the electrons' spin flips.", "The response is on a k-mesh of 432 points, with a smearing of 0.1 eV.", "A metal's distant couplings converge slowly. In our test on 142 metals of up to 16 atoms, by the force theorem, a k-mesh 1.5 times as fine, with the couplings faded out by 36 Å, changed the mean-field temperature by a median 1%. It changed those stiffnesses and magnon speeds that we would give as values by a median 3%, and one in ten by over 14%, and it reversed the order's stability against small turns in 9 of the metals."]}, "run_times": {"this_property": ["r²SCAN single point (10 atoms, 100 k-points, spin-polarised, light settings): 14 s on 4 vCPUs (Intel Xeon).", "r²SCAN single point with exchange couplings (10 atoms, 432 k-points, spin-polarised): 16 min on 8 vCPUs (Intel Xeon).", "UppASD, classical Heisenberg Monte Carlo temperature scan with the model's ground state and spin waves (4 spins and 2,052 couplings per cell, supercells of some thousands of spins): 6.5 min on 4 vCPUs (AMD EPYC).", "Together these used 2.6 vCPU-hours."]}}